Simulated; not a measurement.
{"formula": "SrCu4Al4", "space_group": "I4/m", "property": "relaxed structure and formation energy", "method": {"name": "r²SCAN", "program": "dft", "known_error": "On alloys and other crystals with few anions or none in our tests, it missed measured formation enthalpies by 0.05 eV per atom and volumes by 1.5% on average. Its competing phases and elements may have used any of our builds. Put on one zero, their energies agreed within 0.13 meV per atom in nine of ten, but about one magnetic run in fifty ended in another state."}, "notes": ["A learned potential took the relaxation's first steps, and DFT finished it. No distortion of lower symmetry was looked for, except any that an order of spins or orbitals brings, so the crystal may be unstable against one.", "The hull is built from a list of measured and predicted phases of these elements, in the same method. Most of those were relaxed by a learned potential and then loosely by DFT, which in a few left the potential's cell as it was.", "In our tests the cohesive energies of 22 transition metals missed by 0.4 eV per atom on average, and a compound carries its elements' errors in proportion.", "The states at the Fermi level are averaged over about 0.1 eV.", "The formation energy is relative to fcc Sr (ferromagnetic in r²SCAN, unlike the real metal; the moments lower that metal by about 8 meV per Sr atom), fcc Cu and fcc Al.", "Our list of phases has no other structure of this formula, so none was compared."], "values": {"formation_energy_eV_per_atom": -0.246, "energy_above_hull_meV_per_atom": 100, "cohesive_energy_eV_per_atom": 3.77, "band_gap_eV": 0.0, "states_at_fermi_level_per_eV_per_atom": 0.18, "unenhanced_sommerfeld_coefficient_mJ_per_K2_per_mol_of_atoms": 0.42, "density_g_per_cm3": 4.69, "volume_Å3_per_atom": 17.7, "magnetic_order": "none", "dimensions_of_bonding": 3, "is_polar": false, "nearest_neighbours_Å": {"Cu–Al": 2.41, "Sr–Cu": 3.19}, "neighbours": {"Sr": "12 Cu (4 at 3.19 and 8 at 3.71 Å) and 4 Al at 3.49 Å", "Cu": "5 Al at 2.41 to 2.73 Å, 2 Cu at 2.66 Å and 3 Sr (1 at 3.19 and 2 at 3.71 Å)", "Al": "5 Cu at 2.41 to 2.73 Å, 5 Al (1 at 2.62 and 4 at 2.89 Å) and 1 Sr at 3.49 Å"}, "lowest_mixture_of_other_formulas": [{"formula": "SrCu7Al6", "space_group": "Cmcm", "share_of_atoms": 0.778, "formation_energy_eV_per_atom": -0.351, "structure_is_by_analogy": true}, {"formula": "SrCuAl2", "space_group": "Cmcm", "share_of_atoms": 0.222, "formation_energy_eV_per_atom": -0.327, "structure_is_by_analogy": true}], "energy_above_that_mixture_meV_per_atom": 100}, "structure": {"cell": {"a": 8.468, "c": 4.442}, "sites": [["Sr", "2a", 0, 0, 0], ["Cu", "8h", 0.1995, 0.3196, 0], ["Al", "8h", 0.1142, 0.6044, 0]], "relaxed_in": "r²SCAN", "before_relaxation": {"source": "a calculated one from the Alexandria database", "space_group": "I4/m", "cell": {"a": 8.538, "c": 4.482}, "sites": [["Sr", "2a", 0, 0, 0], ["Cu", "8h", 0.2017, 0.3214, 0], ["Al", "8h", 0.1137, 0.6048, 0]]}}, "notes_on_the_results": {"notes": ["No lower state came from starting with parallel spins.", "Its electrons could fill whole bands, but these overlap the next by at least 1.17 eV."]}, "run_times": {"relaxation_and_ground_state": ["The learned potential PET-MAD, first guess at the structure, which DFT may not use (9 atoms): 12 s on 4 vCPUs (AMD EPYC).", "r²SCAN single point, 5 runs (9 atoms): from 4 s (81 k-points, spin-polarised) to 12 s (256 k-points, spin-polarised, light settings) on 4 vCPUs (AMD EPYC), summing to 37 s.", "r²SCAN relaxation (9 atoms, 320 k-points, 5 steps): 10 s on 16 vCPUs (AMD EPYC).", "r²SCAN single point with band energies (9 atoms, 320 k-points, bands at 194 k-points): 9 s on 16 vCPUs (AMD EPYC).", "Together these used 8.3 vCPU-minutes."]}}